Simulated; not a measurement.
{"material": "amorphous InPO₄ on GaN", "family": "amorphous insulators on GaN and silicon carbide", "design": {"channel": "GaN", "host": "P", "guest": "In", "share": 0.5, "nitrogen": 0}, "what": "one cell of amorphous InPO₄", "formula": "In19O76P19", "method": "Quenched from the melt with the learned potential PET-MAD, which also gave the vibrations, and relaxed with its cell in r²SCAN (our DFT code). The gap with vibrations is from one snapshot, so its difference from the gap at rest is noisy. A gap is at Γ. It passes over one filled level for every 20 anions, and up to as many empty ones that are spread over fewer than ten atoms. The optical permittivity is from r²SCAN in VASP.", "check_against_measurements": {"summary": "Barriers for holes were compared with 18 photoemission values from three groups, mostly of simple oxides on GaN. A change of insulator within one group's values was 0.63 eV off, against 1.03 eV for predicting no change, but among the metal oxides alone it was hardly better than predicting no change. Barriers for electrons failed the same check (1.6 eV off, no better than no change), and oxynitrides, the interface's own dipole and the other properties are unchecked.", "properties": {"barrier for holes": {"bar": "missed, with an error in a change of 0.63 eV, where 0.5 was allowed and predicting no change gives 1.03", "least_change_taken_as_resolved": "0.65 eV"}}, "failed": {"barrier for electrons": "an error in a change of 1.63 eV, against a bar of 0.50 and 1.60 for predicting no change"}}, "known_limit": "Against 12 measured cases on GaN and SiC, ten of this method's conduction edges were within about 0.8 eV, as often high as low. MgO's was about 3 eV too low, and that of an oxide of Al and Ti 1.5 eV too high. So a change in the barrier for electrons between insulators was no better than predicting none.", "caveats": ["By our own rule, a cell is partly crystallised if its cations' strongest Bragg peak is over half a perfect crystal's. Glassy ones have 0.15 to 0.4 of it, and some lie between.", "The hybrid's gaps of these glasses can miss those of real films by about 2 eV either way. Silica's is 9.9 eV against a measured 8.9 (Afanas'ev and Stesmans, 2000), and MgO's barriers on GaN are 2.3 eV for holes and 0.1 for electrons, against a measured 1.2 and 2.8 (Supardan and colleagues, 2019)."], "quench_ps": 14.1, "partly_crystallised": false, "density_g_cm3": 3.455, "optical_permittivity_zz": 2.404, "gap_ev": {"r2scan": 2.951, "hse06": 4.074, "dielectric_dependent_pbe0": 6.537, "dielectric_dependent_pbe0_with_vibrations": 6.25}, "cations": {"In": {"anions_around": 5.368, "median_bond_angstrom": 2.145}, "P": {"anions_around": 4.0, "median_bond_angstrom": 1.537}}, "largest_force_left_ev_angstrom": 0.032, "structure_from_learned_potential": {"lattice_angstrom": [[12.404, 0.0, 0.0], [0.0, 12.404, 0.0], [0.0, 0.0, 12.404]], "sites_fractional": [["O", 0.1843, 0.9126, 0.502], ["O", 0.7977, 0.1274, 0.649], ["O", 0.4599, 0.2502, 0.6974], ["O", 0.807, 0.9347, 0.6098], ["P", 0.1434, 0.6033, 0.616], ["P", 0.2194, 0.8261, 0.5811], ["In", 0.0985, 0.0425, 0.9664], ["P", 0.5739, 0.6731, 0.3774], ["O", 0.4182, 0.1069, 0.4364], ["O", 0.014, 0.5481, 0.2982], ["O", 0.0621, 0.5813, 0.7022], ["P", 0.0411, 0.2494, 0.4676], ["O", 0.8668, 0.6271, 0.5457], ["O", 0.6733, 0.2205, 0.1758], ["O", 0.9801, 0.0348, 0.6655], ["P", 0.9722, 0.2676, 0.88], ["In", 0.6343, 0.3943, 0.4098], ["O", 0.9919, 0.663, 0.9095], ["O", 0.3503, 0.2993, 0.5072], ["In", 0.7564, 0.1368, 0.8519], ["O", 0.2281, 0.5764, 0.2426], ["In", 0.8069, 0.2813, 0.5831], ["O", 0.0251, 0.9364, 0.3216], ["In", 0.8669, 0.7795, 0.6279], ["O", 0.9713, 0.0594, 0.0935], ["O", 0.842, 0.6508, 0.7856], ["In", 0.868, 0.9324, 0.028], ["O", 0.4557, 0.6748, 0.4006], ["O", 0.383, 0.0023, 0.7212], ["O", 0.7107, 0.5637, 0.0513], ["O", 0.8489, 0.4554, 0.6646], ["O", 0.8681, 0.2547, 0.8129], ["O", 0.0466, 0.17, 0.8701], ["In", 0.5942, 0.11, 0.4322], ["O", 0.2504, 0.3513, 0.3001], ["O", 0.9891, 0.7398, 0.3596], ["O", 0.8782, 0.4674, 0.1083], ["O", 0.684, 0.5631, 0.6029], ["O", 0.7698, 0.0727, 0.0028], ["P", 0.7664, 0.9605, 0.2782], ["P", 0.4091, 0.3969, 0.4602], ["P", 0.8575, 0.0224, 0.6784], ["O", 0.3289, 0.4919, 0.449], ["O", 0.1158, 0.4924, 0.0919], ["O", 0.6566, 0.301, 0.6598], ["O", 0.2182, 0.0772, 0.6528], ["O", 0.6227, 0.5586, 0.3667], ["O", 0.9408, 0.2506, 0.2171], ["P", 0.262, 0.9943, 0.7379], ["O", 0.0363, 0.8874, 0.9896], ["P", 0.9037, 0.7356, 0.8529], ["In", 0.3844, 0.6231, 0.5466], ["O", 0.8301, 0.0655, 0.2703], ["O", 0.4636, 0.363, 0.3489], ["O", 0.6101, 0.727, 0.2738], ["O", 0.3211, 0.4843, 0.0875], ["O", 0.6594, 0.9825, 0.3371], ["P", 0.6306, 0.6804, 0.6036], ["In", 0.2894, 0.2036, 0.3714], ["O", 0.1168, 0.5525, 0.5088], ["P", 0.7889, 0.4704, 0.0252], ["P", 0.6416, 0.3343, 0.1461], ["O", 0.8187, 0.466, 0.9091], ["In", 0.8313, 0.177, 0.1155], ["O", 0.3272, 0.7824, 0.551], ["O", 0.9352, 0.2785, 0.9999], ["O", 0.2192, 0.8767, 0.6987], ["P", 0.2263, 0.1623, 0.1481], ["O", 0.7635, 0.903, 0.1703], ["O", 0.0287, 0.372, 0.845], ["O", 0.9908, 0.7052, 0.1627], ["P", 0.9593, 0.6512, 0.2675], ["In", 0.0832, 0.0384, 0.5424], ["O", 0.6057, 0.1626, 0.8012], ["O", 0.5712, 0.1176, 0.6032], ["In", 0.9435, 0.5098, 0.8016], ["O", 0.5253, 0.351, 0.1158], ["O", 0.9764, 0.278, 0.5684], ["O", 0.6355, 0.7223, 0.4804], ["O", 0.7151, 0.3612, 0.0427], ["In", 0.3877, 0.1309, 0.6034], ["In", 0.0213, 0.3623, 0.1257], ["P", 0.2218, 0.5507, 0.122], ["In", 0.375, 0.3666, 0.1885], ["In", 0.0846, 0.7367, 0.0284], ["In", 0.0053, 0.0963, 0.2577], ["O", 0.1766, 0.1236, 0.2612], ["O", 0.1555, 0.1983, 0.4946], ["O", 0.6769, 0.4147, 0.2355], ["O", 0.1323, 0.7348, 0.5922], ["In", 0.1604, 0.4791, 0.3649], ["O", 0.0517, 0.3406, 0.3893], ["O", 0.9702, 0.8673, 0.5053], ["P", 0.8046, 0.5258, 0.5737], ["O", 0.6939, 0.2433, 0.4414], ["O", 0.8323, 0.8783, 0.3585], ["O", 0.2594, 0.5872, 0.6526], ["O", 0.5051, 0.4386, 0.5254], ["O", 0.2269, 0.0668, 0.0721], ["In", 0.7027, 0.5932, 0.2115], ["O", 0.835, 0.7931, 0.9381], ["O", 0.2185, 0.0043, 0.8491], ["O", 0.838, 0.6454, 0.281], ["O", 0.9544, 0.8115, 0.7684], ["P", 0.5774, 0.2123, 0.6912], ["O", 0.6977, 0.7582, 0.6646], ["O", 0.5173, 0.6634, 0.6395], ["P", 0.9566, 0.8591, 0.3848], ["O", 0.9872, 0.1405, 0.4249], ["O", 0.2239, 0.657, 0.0556], ["O", 0.3427, 0.1948, 0.1833], ["O", 0.1619, 0.256, 0.1028], ["O", 0.8381, 0.0021, 0.7997], ["O", 0.7874, 0.442, 0.4828]]}, "structure_after_r2scan": {"lattice_angstrom": [[12.369, 0.222, 0.332], [0.222, 12.291, 0.115], [0.332, 0.115, 12.616]], "sites_fractional": [["O", 0.175, 0.9, 0.5191], ["O", 0.7894, 0.1153, 0.6189], ["O", 0.4572, 0.2544, 0.7034], ["O", 0.8149, 0.9199, 0.5889], ["P", 0.1447, 0.5979, 0.6103], ["P", 0.2192, 0.8191, 0.5985], ["In", 0.1072, 0.039, 0.979], ["P", 0.5808, 0.6774, 0.3891], ["O", 0.4156, 0.1075, 0.4419], ["O", 0.0505, 0.5963, 0.2871], ["O", 0.0532, 0.5538, 0.678], ["P", 0.0299, 0.269, 0.4685], ["O", 0.8563, 0.6138, 0.5477], ["O", 0.6812, 0.2304, 0.1652], ["O", 0.97, 0.0265, 0.6555], ["P", 0.9627, 0.2558, 0.8794], ["In", 0.6307, 0.3963, 0.409], ["O", 0.0076, 0.6596, 0.8899], ["O", 0.3379, 0.3003, 0.5112], ["In", 0.7489, 0.1169, 0.8583], ["O", 0.2574, 0.544, 0.216], ["In", 0.8029, 0.2695, 0.5633], ["O", 0.0147, 0.9732, 0.392], ["In", 0.8618, 0.7623, 0.6321], ["O", 0.9808, 0.0503, 0.1117], ["O", 0.8489, 0.6562, 0.7842], ["In", 0.8846, 0.9175, 0.0448], ["O", 0.4615, 0.6672, 0.4081], ["O", 0.3828, 0.0088, 0.7143], ["O", 0.7213, 0.5902, 0.0679], ["O", 0.8291, 0.4503, 0.6751], ["O", 0.8578, 0.2383, 0.8227], ["O", 0.0378, 0.1548, 0.8775], ["In", 0.5908, 0.1105, 0.4359], ["O", 0.2528, 0.3459, 0.3033], ["O", 0.0042, 0.7998, 0.2966], ["O", 0.8794, 0.4752, 0.117], ["O", 0.6695, 0.5598, 0.6053], ["O", 0.7888, 0.0596, 0.0042], ["P", 0.7693, 0.9633, 0.2871], ["P", 0.4012, 0.3936, 0.4578], ["P", 0.8465, 0.0114, 0.6587], ["O", 0.3251, 0.4928, 0.4378], ["O", 0.1123, 0.4941, 0.0869], ["O", 0.6542, 0.2967, 0.6529], ["O", 0.2128, 0.0801, 0.6533], ["O", 0.6431, 0.5647, 0.38], ["O", 0.9368, 0.2561, 0.2109], ["P", 0.2621, 0.9986, 0.7376], ["O", 0.0494, 0.8819, 0.9903], ["P", 0.9154, 0.7376, 0.8463], ["In", 0.388, 0.6081, 0.5526], ["O", 0.827, 0.0707, 0.2728], ["O", 0.4656, 0.3525, 0.3548], ["O", 0.6202, 0.7361, 0.2889], ["O", 0.3146, 0.4503, 0.0522], ["O", 0.6566, 0.9843, 0.3402], ["P", 0.6203, 0.6816, 0.6123], ["In", 0.2895, 0.1972, 0.3705], ["O", 0.1327, 0.5887, 0.4925], ["P", 0.7935, 0.4902, 0.035], ["P", 0.6458, 0.3482, 0.1487], ["O", 0.8303, 0.4883, 0.9216], ["In", 0.8387, 0.1707, 0.1129], ["O", 0.3255, 0.7702, 0.5603], ["O", 0.9292, 0.2797, 0.999], ["O", 0.226, 0.8785, 0.7084], ["P", 0.2283, 0.1566, 0.151], ["O", 0.7771, 0.8983, 0.1857], ["O", 0.0182, 0.3566, 0.8329], ["O", 0.9722, 0.7075, 0.1336], ["P", 0.9714, 0.6816, 0.2523], ["In", 0.0866, 0.0429, 0.5434], ["O", 0.6055, 0.1569, 0.7966], ["O", 0.5645, 0.1186, 0.603], ["In", 0.937, 0.5003, 0.7892], ["O", 0.5279, 0.3642, 0.1262], ["O", 0.9733, 0.2914, 0.5769], ["O", 0.6281, 0.7292, 0.4917], ["O", 0.7139, 0.3882, 0.0459], ["In", 0.3829, 0.1465, 0.6068], ["In", 0.0201, 0.3607, 0.1145], ["P", 0.2293, 0.5322, 0.0988], ["In", 0.3703, 0.3653, 0.1838], ["In", 0.0908, 0.7214, 0.0111], ["In", 0.0003, 0.1093, 0.2722], ["O", 0.1751, 0.121, 0.2644], ["O", 0.139, 0.1939, 0.4802], ["O", 0.6773, 0.4221, 0.2397], ["O", 0.1362, 0.7294, 0.6307], ["In", 0.1694, 0.4915, 0.3592], ["O", 0.055, 0.3697, 0.4037], ["O", 0.9674, 0.7974, 0.4931], ["P", 0.7919, 0.5164, 0.5805], ["O", 0.6891, 0.2412, 0.4335], ["O", 0.8333, 0.8908, 0.3735], ["O", 0.2555, 0.5598, 0.6473], ["O", 0.4899, 0.4402, 0.5245], ["O", 0.2338, 0.0595, 0.0782], ["In", 0.7267, 0.6056, 0.2272], ["O", 0.851, 0.7931, 0.9383], ["O", 0.2217, 0.012, 0.8499], ["O", 0.8565, 0.6635, 0.2965], ["O", 0.9576, 0.8141, 0.7579], ["P", 0.5751, 0.2105, 0.6909], ["O", 0.6879, 0.7526, 0.6721], ["O", 0.5047, 0.6669, 0.6487], ["P", 0.9561, 0.8648, 0.3958], ["O", 0.9552, 0.1882, 0.4187], ["O", 0.2333, 0.6438, 0.0398], ["O", 0.3429, 0.1898, 0.1811], ["O", 0.162, 0.2506, 0.1039], ["O", 0.8094, 0.9881, 0.7743], ["O", 0.7802, 0.4322, 0.4916]]}, "run_times": ["r²SCAN and HSE06 on the channel's crystal in our DFT code (4 atoms): 11 s on 16 vCPUs (Intel Xeon).", "melt, quench and vibrations of the glass with PET-MAD, 6 runs (114 atoms): 2,423 to 3,246 s each on 4 vCPUs (AMD EPYC).", "r²SCAN relaxation of the glass in our DFT code, 6 runs (114 atoms): 296 to 1,104 s each on 16 vCPUs (AMD EPYC, Intel Xeon).", "levels of the glass in our DFT code, once with HSE06 and twice with dielectric-dependent PBE0, 6 runs (114 atoms): 406 to 726 s each on 16 vCPUs (AMD EPYC, Intel Xeon).", "melt and quench of the insulator on the channel with PET-MAD, 10 runs (297 atoms): 1,198 to 2,196 s each on 16 vCPUs (AMD EPYC).", "r²SCAN relaxation of the stack in our DFT code, 10 runs (387 atoms): 437 to 771 s each on 16 vCPUs (AMD EPYC)."]}